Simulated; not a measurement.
{"formula": "MgGeO3", "space_group": "Pbca", "property": "Bader charges", "method": {"name": "r²SCAN, with Bader's analysis of the density", "program": "our DFT code", "known_error": "In our tests on over 100 crystals, our DFT code's and VASP's mean charges of an element differed by 0.01 e in the median, and by about 0.3 e at most, in perchlorates, where our DFT code's match a calculation with all the electrons."}, "notes": ["Sites are numbered by element in the order of the structure's list, and are given only where an element's atoms differ by 0.05 e or more.", "A Bader charge is not an oxidation state: in a salt it's usually smaller, and in an alloy it also counts how the atoms share the space.", "Our own script averages the atoms' charges, and gives any maximum of the density on a bond between two like atoms of a non-metal or metalloid to those atoms.", "The remaining notes are on the crystal's structure and ground state.", "A real form can lie above another if it is made at high pressure or temperature. DFT can also misrank two forms, as r²SCAN puts rutile above anatase, and hcp Co above bcc.", "The gap in r²SCAN is typically 20 to 30% too narrow, by our tests."], "caution": "The crystal's structure or ground state is in some doubt; see the notes after the results.", "structure": {"cell": {"a": 5.344, "b": 18.852, "c": 8.947}, "sites": [["Mg", "8c", 0.1506, 0.1233, 0.1569], ["Mg", "8c", 0.1583, 0.1222, 0.5115], ["Ge", "8c", 0.0406, 0.7293, 0.6547], ["Ge", "8c", 0.1939, 0.0278, 0.8398], ["O", "8c", 0.0195, 0.6791, 0.1596], ["O", "8c", 0.0335, 0.6871, 0.4853], ["O", "8c", 0.1283, 0.5557, 0.678], ["O", "8c", 0.1616, 0.1931, 0.7085], ["O", "8c", 0.1696, 0.5696, 0.988], ["O", "8c", 0.184, 0.5647, 0.3379]], "relaxed_in": "r²SCAN", "starting_structure": "a calculated one from the Materials Project"}, "values": {"mean_charges_e": {"Mg": 1.77, "Ge": 2.47, "O": -1.41}, "charges_of_unlike_sites_e": {"O1": -1.46, "O2": -1.43, "O3": -1.34, "O4": -1.35, "O5": -1.42, "O6": -1.47}, "mean_basin_volumes_Å3": {"Mg": 4.7, "Ge": 7.8, "O": 14.6}}, "ground_state": {"method": "r²SCAN", "program": "our DFT code", "energy_above_hull_meV_per_atom": 6, "magnetic_order": "none"}, "notes_on_the_results": {"notes": ["The remaining notes are on the crystal's structure and ground state.", "The crystal lies 6 meV per atom above another structure of this formula, a measured one (COD 9000963) in space group C2/c."]}, "run_times": {"this_property": ["Our DFT code, r²SCAN single point with Bader charges (80 atoms, 48 k-points): 66 s on 16 vCPUs (AMD EPYC)."]}}